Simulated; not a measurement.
{"material": "amorphous Al₂Hf₂O₇ on Si", "family": "amorphous insulators on silicon, germanium and other cubic channels", "design": {"channel": "Si", "host": "Al", "guest": "Hf", "share": 0.5, "nitrogen": 0}, "what": "one cell of amorphous Al₂Hf₂O₇", "formula": "Al20Hf20O70", "method": "Quenched from the melt with the learned potential PET-MAD, which also gave the vibrations, and relaxed with its cell in r²SCAN (our DFT code). The gap with vibrations is from one snapshot, so its difference from the gap at rest is noisy. A gap is at Γ. It passes over one filled level for every 20 anions, and up to as many empty ones that are spread over fewer than ten atoms. The optical permittivity is from r²SCAN in VASP.", "check_against_measurements": {"summary": "This method failed its check, against internal photoemission from one group on 12 channels and photoemission from seven groups on silicon. Between channels, a change in the insulator's conduction edge over the channel's valence edge was 0.68 eV off (root mean square), where 0.5 was allowed and predicting no change gives 0.70. A change of insulator was 0.69 eV off for electrons, against 0.64, and 0.87 for holes, against 0.92. Without silica, both were about twice as far off as predicting no change. Against internal photoemission, the conduction edges of insulators other than silica lay 0.5 eV too low on silicon, on average, and 0.5 eV too high on germanium. Barriers for holes were 0.7 eV too high on average, and Al₂O₃'s and HfO₂'s on silicon 0.9 to 2.3 eV too high. Nine of the alloy channels weren't compared, SiGe among them. The channel's gap, which the barrier for electrons subtracts, is unchecked, as are the density, the permittivity and the bonds.", "properties": {}}, "caveats": ["By our own rule, a cell is partly crystallised if its cations' strongest Bragg peak is over half a perfect crystal's. Glassy ones have 0.15 to 0.4 of it, and some lie between.", "The hybrid's gaps of these glasses can miss those of real films by about 2 eV either way. Silica's is 9.9 eV against a measured 8.9 (Afanas'ev and Stesmans, 2000)."], "quench_ps": 14.1, "partly_crystallised": false, "density_g_cm3": 6.519, "optical_permittivity_zz": 3.505, "gap_ev": {"r2scan": 4.576, "hse06": 5.682, "dielectric_dependent_pbe0": 6.777, "dielectric_dependent_pbe0_with_vibrations": 6.421}, "cations": {"Al": {"anions_around": 4.6, "median_bond_angstrom": 1.815}, "Hf": {"anions_around": 6.35, "median_bond_angstrom": 2.115}}, "largest_force_left_ev_angstrom": 0.037, "structure_from_learned_potential": {"lattice_angstrom": [[11.036, 0.0, 0.0], [0.0, 11.036, 0.0], [0.0, 0.0, 11.036]], "sites_fractional": [["O", 0.7897, 0.9467, 0.4984], ["Al", 0.3722, 0.7239, 0.5719], ["O", 0.2837, 0.335, 0.6188], ["O", 0.3366, 0.0186, 0.5302], ["Al", 0.2966, 0.623, 0.3281], ["O", 0.9451, 0.7298, 0.4092], ["Al", 0.583, 0.5621, 0.7126], ["O", 0.4333, 0.1219, 0.056], ["O", 0.0839, 0.3638, 0.706], ["Hf", 0.9941, 0.028, 0.1687], ["O", 0.9115, 0.0365, 0.7267], ["Hf", 0.6039, 0.2804, 0.703], ["O", 0.1834, 0.1286, 0.6639], ["Hf", 0.0822, 0.4741, 0.867], ["O", 0.6727, 0.5755, 0.8419], ["O", 0.9952, 0.4626, 0.0376], ["O", 0.8074, 0.8471, 0.8854], ["Hf", 0.6558, 0.6734, 0.2526], ["Al", 0.1458, 0.2095, 0.0468], ["O", 0.6423, 0.5259, 0.136], ["O", 0.1946, 0.1858, 0.3542], ["Al", 0.4669, 0.8825, 0.3595], ["Al", 0.6426, 0.6008, 0.9941], ["O", 0.2747, 0.8251, 0.0951], ["Hf", 0.4953, 0.4377, 0.2058], ["O", 0.7088, 0.1944, 0.3859], ["O", 0.7717, 0.0671, 0.9598], ["O", 0.0441, 0.6704, 0.8848], ["Al", 0.4082, 0.3718, 0.8994], ["Hf", 0.524, 0.0131, 0.5763], ["O", 0.126, 0.2824, 0.9061], ["O", 0.5321, 0.2435, 0.2188], ["Hf", 0.1329, 0.8335, 0.9605], ["O", 0.5908, 0.4076, 0.3654], ["O", 0.6141, 0.7487, 0.0745], ["Hf", 0.6271, 0.2075, 0.0495], ["O", 0.4406, 0.6431, 0.6976], ["Hf", 0.4257, 0.0728, 0.8875], ["O", 0.7643, 0.3105, 0.0771], ["Hf", 0.7262, 0.0139, 0.3166], ["O", 0.0108, 0.5247, 0.551], ["Al", 0.687, 0.483, 0.4637], ["Hf", 0.2903, 0.1876, 0.5064], ["O", 0.089, 0.8973, 0.2693], ["O", 0.6268, 0.4537, 0.6033], ["O", 0.4956, 0.2095, 0.55], ["O", 0.775, 0.3056, 0.7271], ["Hf", 0.3518, 0.1501, 0.2098], ["Hf", 0.1901, 0.4805, 0.5712], ["O", 0.4917, 0.6214, 0.2818], ["O", 0.3188, 0.483, 0.2494], ["O", 0.5308, 0.9248, 0.9531], ["O", 0.6495, 0.0517, 0.1539], ["Al", 0.345, 0.6086, 0.8277], ["O", 0.8363, 0.91, 0.1818], ["O", 0.1846, 0.0685, 0.1264], ["O", 0.1858, 0.5888, 0.7239], ["O", 0.4703, 0.6183, 0.9511], ["O", 0.3135, 0.595, 0.4891], ["O", 0.0037, 0.9692, 0.9866], ["O", 0.1293, 0.6315, 0.3061], ["O", 0.37, 0.9828, 0.2695], ["O", 0.3288, 0.7814, 0.3305], ["Al", 0.913, 0.3384, 0.116], ["O", 0.9056, 0.207, 0.5371], ["O", 0.2964, 0.7516, 0.8811], ["Al", 0.5538, 0.2465, 0.3868], ["Hf", 0.8327, 0.6711, 0.8109], ["Al", 0.0187, 0.747, 0.2645], ["O", 0.5738, 0.1938, 0.8662], ["O", 0.9181, 0.5019, 0.7823], ["O", 0.1396, 0.4155, 0.4029], ["O", 0.7201, 0.634, 0.4221], ["O", 0.3433, 0.2352, 0.8367], ["O", 0.0388, 0.742, 0.0998], ["Al", 0.8261, 0.0792, 0.6064], ["Hf", 0.9831, 0.5199, 0.3684], ["Al", 0.0993, 0.7297, 0.7103], ["Hf", 0.4302, 0.7857, 0.0069], ["O", 0.4828, 0.8299, 0.5157], ["O", 0.2607, 0.9931, 0.8888], ["O", 0.2799, 0.4741, 0.8926], ["O", 0.432, 0.9739, 0.7301], ["O", 0.9313, 0.3596, 0.2755], ["O", 0.9955, 0.2031, 0.0969], ["O", 0.7139, 0.6866, 0.6602], ["O", 0.233, 0.794, 0.6179], ["O", 0.4932, 0.365, 0.0331], ["Al", 0.2008, 0.2568, 0.7592], ["Al", 0.246, 0.8879, 0.239], ["Al", 0.8862, 0.9916, 0.8706], ["Hf", 0.244, 0.961, 0.7037], ["O", 0.6163, 0.8453, 0.2971], ["O", 0.6692, 0.0973, 0.6484], ["O", 0.8947, 0.1062, 0.3015], ["O", 0.832, 0.4142, 0.4661], ["O", 0.1, 0.8728, 0.782], ["O", 0.8962, 0.6138, 0.2265], ["Al", 0.943, 0.6154, 0.0714], ["Al", 0.862, 0.2497, 0.3832], ["O", 0.3829, 0.2806, 0.3619], ["O", 0.5506, 0.0318, 0.3965], ["Al", 0.2345, 0.3473, 0.2957], ["Hf", 0.9092, 0.376, 0.6381], ["Hf", 0.7103, 0.9157, 0.0374], ["Hf", 0.8214, 0.7655, 0.5308], ["O", 0.2435, 0.2929, 0.1432], ["O", 0.9436, 0.7377, 0.6639], ["O", 0.5022, 0.4203, 0.7805], ["O", 0.8091, 0.6363, 0.9956]]}, "structure_after_r2scan": {"lattice_angstrom": [[10.633, -0.107, -0.036], [-0.107, 11.096, 0.161], [-0.036, 0.161, 11.294]], "sites_fractional": [["O", 0.7933, 0.947, 0.5016], ["Al", 0.3739, 0.7247, 0.5767], ["O", 0.2823, 0.3332, 0.6177], ["O", 0.3259, 0.0195, 0.5327], ["Al", 0.3098, 0.6178, 0.3291], ["O", 0.9401, 0.7319, 0.402], ["Al", 0.5902, 0.5589, 0.7106], ["O", 0.4367, 0.1205, 0.0542], ["O", 0.0779, 0.3664, 0.7042], ["Hf", 0.9968, 0.0303, 0.167], ["O", 0.9166, 0.0397, 0.728], ["Hf", 0.6058, 0.2749, 0.7035], ["O", 0.1764, 0.1292, 0.6694], ["Hf", 0.0759, 0.474, 0.8634], ["O", 0.6693, 0.5797, 0.8447], ["O", 0.9979, 0.4655, 0.0382], ["O", 0.8041, 0.852, 0.8854], ["Hf", 0.6603, 0.6736, 0.2531], ["Al", 0.1437, 0.2169, 0.0431], ["O", 0.6441, 0.5284, 0.1395], ["O", 0.1662, 0.1931, 0.3649], ["Al", 0.4682, 0.8851, 0.3635], ["Al", 0.6423, 0.5995, 0.996], ["O", 0.2791, 0.828, 0.0951], ["Hf", 0.4941, 0.4324, 0.2014], ["O", 0.7134, 0.1932, 0.3798], ["O", 0.7737, 0.0713, 0.9608], ["O", 0.0407, 0.6705, 0.881], ["Al", 0.4116, 0.3698, 0.8952], ["Hf", 0.5217, 0.0159, 0.5754], ["O", 0.1176, 0.2846, 0.9026], ["O", 0.5342, 0.2435, 0.2154], ["Hf", 0.1309, 0.8365, 0.9586], ["O", 0.5811, 0.4021, 0.3676], ["O", 0.6169, 0.7499, 0.0786], ["Hf", 0.6306, 0.2062, 0.0479], ["O", 0.443, 0.6413, 0.7001], ["Hf", 0.4251, 0.0725, 0.889], ["O", 0.7631, 0.3189, 0.0798], ["Hf", 0.7296, 0.0145, 0.3178], ["O", 0.0092, 0.5331, 0.5476], ["Al", 0.6836, 0.4767, 0.4604], ["Hf", 0.2768, 0.1878, 0.5074], ["O", 0.0912, 0.8959, 0.2632], ["O", 0.649, 0.4502, 0.6081], ["O", 0.4948, 0.2084, 0.5483], ["O", 0.7825, 0.2939, 0.7349], ["Hf", 0.3514, 0.1483, 0.2029], ["Hf", 0.1917, 0.483, 0.5743], ["O", 0.4873, 0.6169, 0.2756], ["O", 0.3164, 0.4738, 0.2586], ["O", 0.5318, 0.9265, 0.9559], ["O", 0.6555, 0.0509, 0.1547], ["Al", 0.346, 0.6098, 0.8294], ["O", 0.841, 0.9056, 0.1845], ["O", 0.1861, 0.0753, 0.1181], ["O", 0.1852, 0.5884, 0.7255], ["O", 0.4697, 0.6161, 0.9566], ["O", 0.3193, 0.5991, 0.4913], ["O", 0.0033, 0.9711, 0.9868], ["O", 0.1325, 0.635, 0.3018], ["O", 0.3644, 0.985, 0.2744], ["O", 0.3367, 0.7782, 0.3314], ["Al", 0.9166, 0.3422, 0.12], ["O", 0.9086, 0.2103, 0.5368], ["O", 0.2967, 0.7502, 0.8825], ["Al", 0.552, 0.2381, 0.3838], ["Hf", 0.8325, 0.6769, 0.8109], ["Al", 0.0132, 0.7489, 0.2587], ["O", 0.5763, 0.1951, 0.8664], ["O", 0.9111, 0.5058, 0.7758], ["O", 0.1432, 0.4202, 0.4111], ["O", 0.7136, 0.6291, 0.4231], ["O", 0.339, 0.2346, 0.8389], ["O", 0.0396, 0.7414, 0.0973], ["Al", 0.8328, 0.0781, 0.6053], ["Hf", 0.9852, 0.5233, 0.3689], ["Al", 0.101, 0.7292, 0.7151], ["Hf", 0.4319, 0.7828, 0.0077], ["O", 0.484, 0.8348, 0.5194], ["O", 0.2568, 0.9893, 0.8885], ["O", 0.2809, 0.4712, 0.8885], ["O", 0.4331, 0.9842, 0.7315], ["O", 0.9441, 0.3606, 0.2741], ["O", 0.9906, 0.2054, 0.096], ["O", 0.71, 0.6836, 0.6581], ["O", 0.2349, 0.7952, 0.6248], ["O", 0.4942, 0.3642, 0.0295], ["Al", 0.1944, 0.2576, 0.7578], ["Al", 0.2507, 0.877, 0.2388], ["Al", 0.8861, 0.9973, 0.8694], ["Hf", 0.2394, 0.9634, 0.7044], ["O", 0.6189, 0.8432, 0.3035], ["O", 0.6723, 0.0968, 0.6474], ["O", 0.9029, 0.1048, 0.3024], ["O", 0.8334, 0.4104, 0.456], ["O", 0.0946, 0.8706, 0.7834], ["O", 0.8892, 0.6147, 0.2242], ["Al", 0.9438, 0.6135, 0.0726], ["Al", 0.8734, 0.2481, 0.3823], ["O", 0.3779, 0.2588, 0.3583], ["O", 0.5504, 0.0344, 0.397], ["Al", 0.2222, 0.3399, 0.2998], ["Hf", 0.8998, 0.3822, 0.6343], ["Hf", 0.7144, 0.9169, 0.0397], ["Hf", 0.8202, 0.7638, 0.5284], ["O", 0.2395, 0.2943, 0.1474], ["O", 0.9443, 0.7405, 0.6595], ["O", 0.507, 0.4168, 0.7753], ["O", 0.8102, 0.6379, 0.9925]]}, "run_times": ["r²SCAN and HSE06 on the channel's crystal in our DFT code (8 atoms): 26 s on 16 vCPUs (Intel Xeon).", "melt, quench and vibrations of the glass with PET-MAD, 6 runs (110 atoms): 1,183 to 3,055 s each on 4 vCPUs (AMD EPYC, Intel Xeon).", "r²SCAN relaxation of the glass in our DFT code, 6 runs (110 atoms): 103 to 421 s each on 16 vCPUs (AMD EPYC, Intel Xeon).", "levels of the glass in our DFT code, once with HSE06 and twice with dielectric-dependent PBE0, 6 runs (110 atoms): 289 to 497 s each on 16 vCPUs (AMD EPYC).", "melt and quench of the insulator on the channel with PET-MAD, 10 runs (225 atoms): 495 to 1,260 s each on 16 vCPUs (AMD EPYC, Intel Xeon).", "r²SCAN relaxation of the stack in our DFT code, 10 runs (225 atoms): 121 to 373 s each on 16 vCPUs (AMD EPYC, Intel Xeon)."]}